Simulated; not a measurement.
{"formula": "K3MgIn3Br8", "space_group": "R-3m", "property": "refractive index and optical absorption", "method": {"name": "r²SCAN+rVV10 by independent particles, moved to HSE06's gap, without excitons, local fields, phonons or spin–orbit coupling", "program": "dft", "known_error": "In our tests on 54 crystals with direct gaps over 1.2 eV, it missed the refractive index measured below the gap by 3% on average, while Abbe numbers were about a quarter too high, and absorption near the edge was often only half the measured."}, "notes": ["The onsets share the error of HSE06's gap. In our tests on 31 oxides and halides of Zn, Cd, Ga, In, Ge, Sn or Sb, HSE06's gap was nearly always narrower than the measured one, by 0.55 eV on average.", "Coordinates of k are in the reciprocal axes of the conventional cell.", "The remaining notes are on the crystal's structure and ground state.", "The gap of a halide in r²SCAN+rVV10 is typically 25 to 35% too narrow, by our tests."], "values": {"refractive_index_at_long_wavelengths": 1.88, "electronic_permittivity": 3.52, "refractive_index_at_589_nm": 1.95, "refractive_index_at_589_nm_by_polarisation": {"across c": 1.93, "along c": 1.99}, "birefringence_at_long_wavelengths": 0.051, "birefringence_at_589_nm": 0.059, "abbe_number": 16, "onset_of_direct_absorption_at_1_per_μm_eV": 3.7, "onset_above_band_gap_eV": 0.08, "onset_of_direct_absorption_at_10_per_μm_eV": 4.05, "direct_absorption_at_589_nm_per_μm": 0, "efficiency_of_an_ideal_solar_cell_0.5_μm_thick_by_direct_absorption_percent": 0.6}, "structure": {"cell": {"a": 9.118, "c": 22.707}, "sites": [["K", "9d", 0.5, 0, 0.5], ["Mg", "3b", 0, 0, 0.5], ["In", "9e", 0.5, 0, 0], ["Br", "6c", 0, 0, 0.2478], ["Br", "18h", 0.1406, 0.8594, 0.5692]], "relaxed_in": "r²SCAN+rVV10", "starting_structure": "a calculated one from the Alexandria database"}, "ground_state": {"method": "r²SCAN+rVV10", "program": "dft", "energy_above_hull_meV_per_atom": 62, "magnetic_order": "none"}, "notes_on_the_results": {"notes": ["Every transition is moved up by 0.47 eV, which makes the least direct gap 3.62 eV, as in HSE06. That is also its band gap.", "The transition across r²SCAN+rVV10's least direct gap, at the zone-boundary point k = (0, 0, 1.5), is allowed: its Kane energy 2|p|²/m is 1.81 eV, as a mean over polarisations (0.00 across c and 5.4 along c).", "Some polarisation reaches 1 per μm at 3.63 eV, and at 3.96 eV all of them do, a spread of 0.33 eV. By axis, it is first reached at 3.96 eV across c and 3.63 eV along c.", "Up to 11 eV, the mean ε₂, smoothed by 0.1 eV, has peaks of 2.7 at 4.6 eV, 6.2 at 5.8 eV and 4.2 at 7.3 eV."]}, "run_times": {"this_property": ["HSE06 single point with band energies (15 atoms, 2×2×2 k-mesh, bands at 2 k-points): 33 s on 16 vCPUs (Intel Xeon).", "r²SCAN+rVV10 single point with independent-particle optics (15 atoms, 3×3×3 k-mesh, 159 bands, k·p interpolation between the k-points): 68 s on 4 vCPUs (Intel Xeon).", "r²SCAN+rVV10 single point with independent-particle optics (15 atoms, 3×3×3 k-mesh, 1 k-point for the optics, 37 empty bands): 45 s on 4 vCPUs (Intel Xeon).", "Together these used 16 vCPU-minutes."]}}